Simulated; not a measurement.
{"formula": "MnMoF5", "space_group": "C2/c", "property": "relaxed structure and formation energy", "method": {"name": "r²SCAN+U (U = 1.7 eV on Mn and 2.7 eV on Mo)", "program": "dft", "known_error": "On oxides and halides with a U in our tests, it missed measured formation enthalpies by 0.03 eV per atom and volumes by 1% on average. Its competing phases and elements may have used any of our builds. Put on one zero, their energies agreed within 0.13 meV per atom in nine of ten, but about one magnetic run in fifty ended in another state."}, "notes": ["A learned potential took the relaxation's first steps, and DFT finished it. No distortion of lower symmetry was looked for, except any that an order of spins or orbitals brings, so the crystal may be unstable against one.", "The hull is built from a list of measured and predicted phases of these elements, in the same method. Most of those were relaxed by a learned potential and then loosely by DFT, which in a few left the potential's cell as it was.", "The energies of the metals with a U, and of O₂, F₂ and Cl₂, each have a shift that is fitted to measured formation enthalpies.", "In our tests on fluorides of Cr and Co, the method favoured the metal's higher valence by about 0.2 eV per metal atom, which bears on the energy above the hull.", "A label such as F1 counts that element's sites, in the structure's order.", "The formation energy is relative to Mn's fitted energy, Mo's fitted energy and F₂'s fitted energy.", "Our list of phases has no other structure of this formula, so none was compared.", "The gap in r²SCAN+U may be too narrow, but a U on Mo or W can also open a gap in a crystal that is really a metal.", "r²SCAN+U can choose the wrong magnetic order, or give one to a crystal that really has none."], "caution": "Some of these results are doubtful; see the notes after them.", "structure": {"cell": {"a": 8.867, "b": 6.576, "c": 7.69, "beta": 114.87}, "sites": [["Mn", "4e", 0, 0.4735, 0.25], ["Mo", "4a", 0, 0, 0], ["F", "4e", 0, 0.1221, 0.25], ["F", "8f", 0.0219, 0.3062, 0.9603], ["F", "8f", 0.25, 0.4538, 0.3615]], "relaxed_in": "r²SCAN+U (U = 1.7 eV on Mn and 2.7 eV on Mo)", "before_relaxation": {"source": "a calculated one from the Alexandria database", "space_group": "C2/c", "cell": {"a": 9.074, "b": 6.689, "c": 7.866, "beta": 115.37}, "sites": [["Mn", "4e", 0, 0.475, 0.25], ["Mo", "4a", 0, 0, 0], ["F", "4e", 0, 0.1205, 0.25], ["F", "8f", 0.0187, 0.3066, 0.9577], ["F", "8f", 0.2489, 0.4594, 0.3638]]}}, "values": {"formation_energy_eV_per_atom": -2.824, "energy_above_hull_meV_per_atom": 38, "band_gap_eV": 3.75, "gap_is_direct": false, "least_direct_gap_eV": 3.83, "density_g_per_cm3": 4.01, "volume_Å3_per_atom": 14.53, "magnetic_order": "ferrimagnetic", "kind_of_order_is_decided_in_this_method": false, "net_moment_μB_per_formula_unit": 2.0, "dimensions_of_bonding": 3, "is_polar": false, "nearest_neighbours_Å": {"Mn–F": 2.02, "Mo–F": 2.04}, "neighbours": {"Mn": "7 F at 2.02 to 2.56 Å [distorted MnF₇ pentagonal bipyramid]", "Mo": "6 F (2 at 2.04, 2 at 2.06 and 2 at 2.08 Å) [MoF₆ octahedron, angles 78 to 102°]", "F1": "2 Mo at 2.08 Å (135° apart) and 1 Mn at 2.31 Å", "F2": "1 Mo at 2.06 Å and 2 Mn at 2.12 and 2.56 Å", "F3": "1 Mn at 2.02 Å and 1 Mo at 2.04 Å (Mn–F–Mo 166°)"}, "shortest_distances_of_other_pairs_Å": {"Mn–Mo": 3.66, "Mo–Mo": 3.84, "Mn–Mn": 3.86}, "lowest_mixture_of_other_formulas": [{"formula": "MoF3", "space_group": "R-3c", "share_of_atoms": 0.571, "formation_energy_eV_per_atom": -2.795, "structure_is_from": "the Materials Project"}, {"formula": "MnF2", "space_group": "P4_2/mnm", "share_of_atoms": 0.429, "formation_energy_eV_per_atom": -2.953, "structure_is_from": "the Materials Project"}], "energy_above_that_mixture_meV_per_atom": 38}, "notes_on_the_results": {"notes": ["In a separate calculation of its elastic constants at 0 K, a strain lowered the structure's energy, so it came out mechanically unstable. These values are for it undistorted.", "Through its 7 F, Mn shares edges with 2 Mn and 2 Mo, and corners with 4 Mo. Through its 6 F, Mo shares edges with 2 Mn, and corners with 4 Mn and 2 Mo (Mo–F–Mo 135°).", "The relaxed crystal is itself among the listed phases, one built by analogy.", "The magnetic order is undecided, since the lowest states are too close to rank with confidence.", "The gap depends on the order: in r²SCAN+U and on the same k-points, another state, with opposed spins and no net moment, has a gap that is 0.10 eV wider.", "Occupations of the d shells' natural orbitals, out of 1 for each spin, with U = 1.7 eV on Mn and 2.7 eV on Mo: Mn, majority 1.00 × 3, 0.99, 0.98 and minority 0.07, 0.04, 0.03 × 2, 0.02; Mo, majority 0.98 × 2, 0.97, 0.23, 0.21 and minority 0.21, 0.19, 0.10, 0.09, 0.08.", "The band gap runs from the top of the valence bands at the zone-boundary point k = (1, 0, 0) in the minority spin to the bottom of the conduction bands at Γ in the other. The least direct gap within one spin lies at the zone-boundary point k = (1, 0, 0). Here k is in the reciprocal axes of the conventional cell."]}, "run_times": {"relaxation_and_ground_state": ["The learned potential PET-OMat, first guess at the structure, which DFT may not use (14 atoms): 10 s on 4 vCPUs (AMD EPYC).", "r²SCAN+U single point, 11 runs (spin-polarised): from 10 s (14 atoms, 32 k-points, light settings) to 23 s (28 atoms, 16 k-points, light settings) on 4 vCPUs (AMD EPYC), summing to 2.8 min.", "r²SCAN+U single point, 6 runs (spin-polarised): from 8 s (28 atoms, 24 k-points, light settings) to 29 s (28 atoms, 128 k-points) on 16 vCPUs (AMD EPYC), summing to 91 s.", "r²SCAN+U relaxation, 3 runs (spin-polarised): from 15 s (14 atoms, 48 k-points, 6 steps) to 49 s (28 atoms, 128 k-points, 4 steps) on 16 vCPUs (AMD EPYC), summing to 92 s.", "r²SCAN+U single point with band energies, 2 runs (14 atoms, 256 k-points, spin-polarised): 13 s (bands at 10 k-points) and 20 s (bands at 107 k-points) on 16 vCPUs (AMD EPYC).", "Together these used 70 vCPU-minutes."]}}